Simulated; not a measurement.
{"formula": "RbNp(PO4)2", "space_group": "C2/m", "property": "magnetic ordering temperature, exchange couplings and magnons", "method": {"name": "r²SCAN+U (U = 1 eV on Np) fit to collinear orders' energies, with a classical Monte Carlo", "program": "The DFT code and UppASD 6.0.2", "known_error": "Our tests had too few crystals with such spins to give its error."}, "notes": ["These values belong to the calculated collinear order, which may well not be the real one, and another order would have others.", "The couplings are from the energies of collinear orders, with the relaxed crystal held. 10 runs were made, in cells of up to 24 atoms. The k-meshes have 24 to 36 points.", "The Curie–Weiss temperature is much rougher than an ordering temperature, and can have the wrong sign where couplings compete.", "With the same couplings, quantum spins S would have mean-field and Curie–Weiss temperatures (S + 1)/S times as large as these classical ones.", "With a U the couplings and magnons may still be too strong. Classical spins order too low, which can hide that in the temperature.", "The remaining notes are on the crystal's structure and ground state.", "The ground state's moments on neptunium are the spins alone, without the orbital moments that spin–orbit coupling brings. The real moments on neptunium, and their order, may be quite different, or they may vanish.", "With spin–orbit coupling a gap in r²SCAN+U is usually too narrow, so it needn't be nearer the real one than the gap without.", "r²SCAN+U can choose the wrong magnetic order, or give one to a crystal that really has none."], "caution": "Some of these results are doubtful; see the notes after them.", "structure": {"cell": {"a": 8.736, "b": 5.517, "c": 8.51, "beta": 94.64}, "sites": [["Rb", "2a", 0, 0, 0], ["Np", "2c", 0, 0, 0.5], ["P", "4i", 0.3658, 0, 0.7107], ["O", "4i", 0.2333, 0, 0.5717], ["O", "4i", 0.3087, 0, 0.8693], ["O", "8j", 0.0355, 0.2733, 0.3226]], "relaxed_in": "r²SCAN+U (U = 1 eV on Np)", "starting_structure": "a calculated one from the Alexandria database"}, "values": {"curie_temperature_K": null}, "ground_state": {"method": "r²SCAN+U", "program": "dft", "energy_above_hull_meV_per_atom": 33, "magnetic_order": "ferromagnetic", "kind_of_order_is_decided_in_this_method": false}, "notes_on_the_results": {"notes": ["Because of the f moments of Np, none of the figures below is given as a value.", "They are fitted to E = −Σ J e·e over pairs of unit vectors, so a positive J favours parallel spins. There are 3 couplings, out to 8.5 Å, which take in those of longer bonds. Of the couplings, 1 is too small to tell from none, and taken as none. The fit misses the energies by 0.00 meV per spin, where those energies span 2.4 meV per spin. The spins are Np 2.0 μB, by the orders' net moments. Spin–orbit coupling is left out, and the functional describes the f moments of Np badly, so what follows may be far from the truth.", "The chief couplings in meV, each with the first atom's number of such neighbours: Np–Np +0.60 (4 at 5.17 Å), 0.00 (2 at 5.52 Å).", "All of one atom's couplings add up to: Np +2.38 meV.", "In the model this order is stable against every small turn, so no spiral, canting or other order lies lower.", "In a classical Monte Carlo (UppASD) it orders at 3.9 K, against 9.2 K in mean field. In one direction its order has next to no stiffness, since its layers or chains are hardly coupled or since couplings cancel, and a lone layer or chain of such spins never quite orders. So the Monte Carlo's figure is only an estimate: the temperature at which the order spreads across the finite sample that was simulated, or across one of its layers. Whether and where the real crystal orders would depend on its anisotropy and on quantum fluctuations, which are left out. The Curie–Weiss temperature is +9.2 K for these classical spins.", "Magnons, by UppASD's linear spin-wave theory without anisotropy: their band is 4.8 meV wide, and some spins twist almost freely, at least in one direction, so no stiffness is given for the long waves.", "The remaining notes are on the crystal's structure and ground state.", "The magnetic order is undecided, since the lowest states are too close to rank with confidence."]}, "run_times": {"this_property": ["r²SCAN+U single point, 4 runs (24 atoms, spin-polarised): from 20 s (24 k-points) to 55 s (36 k-points) on 16 vCPUs, summing to 2.2 min.", "r²SCAN+U single point, 6 runs (24 atoms, 24 k-points, spin-polarised): 1.8 to 2.4 min each on 4 vCPUs (Intel Xeon), summing to 12 min.", "UppASD, classical Heisenberg Monte Carlo temperature scan with the model's ground state and spin waves (1 spin and 3 couplings per cell, supercells of some thousands of spins): 17 s on 16 vCPUs (Intel Xeon).", "Together these used 88 vCPU-minutes."]}}